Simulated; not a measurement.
{"property": "XPS core-level shifts at a defect", "host": "diamond", "formula": "C", "space_group": "Fd-3m", "defect": "a vacancy of C", "symbol": "v_C(+2)", "charge": 2, "method": "Every value is calculated by DFT, and not measured, in the plane-wave PAW program VASP 6.6.1. The cell has 216 sites, on a lattice from r²SCAN in our DFT code, with one mean-value k-point, a cutoff of 410 eV and the PAW files C. The start is the lowest state of this charge in an earlier search of many sites, shapes and spins, in r²SCAN and HSE06. Its relaxation is in the meta-GGA r²SCAN, as a closed shell. That state's bonds, charges and core levels are used to choose at most three atoms, within 5.5 Å of the defect. On that structure, r²SCAN, the screened hybrid HSE06 and the GGA PBEsol give each one's binding energy as the difference of two total energies (ΔSCF), without and with a whole core hole. Its electron leaves the cell, the valence electrons relax, and the atoms and the other core electrons are held. The hole has no spin, and there is no spin–orbit coupling. Such an energy holds a constant of the PAW file, so only its shift is given, from a reference in the same supercell. Our own code aligns each cell with the perfect one by its far atoms' core levels, and takes out the potential of a charged defect's images, as Kumagai and Oba's point charges (Phys. Rev. B 89, 195205) in the crystal's calculated static permittivity. The warm-ups start from neutral atoms' density, which in a charged cell draws a harmless warning from VASP's mixer (BRMIX).", "definitions": "A positive shift is to a higher binding energy. It's that between two peaks of one sample, with one Fermi level, in the limit of few defects. A defect that moves the Fermi level also moves all the peaks together, which isn't counted. A charged defect's own potential is counted, with no screening by free carriers or by a nearby defect of the other sign. The initial-state part is from the Kohn–Sham core level in the ground state, and the screening part is the rest, which is negative where the electrons screen the hole better than at the reference. The final state is the one that an SCF with a closed shell reached, and there are no satellites, widths or intensities. Few atoms lie beside a dilute defect, so a shift doesn't show that its peak could be seen. A small v is a vacancy.", "lab_check": "This method missed its lab check, whose mark was a mean miss of 25%. On 36 shifts of a host's atom with one or two known bonds changed, r²SCAN's mean miss was 0.63 eV, or 56% of the measured shifts' mean size (59% in HSE06 and 52% in PBEsol). Of the 34 that were measured at 0.3 eV or more, it gave 33 the right sign and 1 almost no shift, but it gave the smaller shift of Si–H in silicon the wrong sign. All are lines of O, C, Si, Ge or As, so no metal's line was checked, and none was measured at a lone defect in a bulk crystal. They are of the same bond at a surface, at an interface or in a film, where its strain, screening and charge differ. Our shift was too large in 13 of the 14 where our defect was charged (mostly O–H), and too small in 15 of the 22 where it was neutral. On 6 shifts between two forms of a guest, mostly in heavily doped or implanted samples, r²SCAN's mean miss was 2.55 eV (89%), with every sign right. Most of that miss is from two shifts in SiO₂ between forms of opposite charge, which it made about 2.5 times too large.", "known_error": "In our tests in r²SCAN, a cell about twice as large moved 35 shifts at 16 charged defects by a mean 0.02 eV (1.5% of their mean size) and at most 0.08, and 12 shifts at 6 neutral ones by a mean 0.04 eV (6%) and at most 0.15, at a deep defect in silicon. A cutoff of 600 eV with harder PAW files for the light elements moved 20 shifts by a mean 0.01 eV (0.7%). Like atoms' core levels in the perfect cells differ by up to 0.04 eV, and mostly by under 0.01, so a shift of under 0.1 eV means little. Searching 61 defects again, with three times the random moves, found a lower state at 7 of their 183 stable charges (4%).", "notes": ["With one k-point, atoms that should be alike beside a deep defect in silicon can differ in their places and shifts, and the most shifted of them is the one given. This host has shown the same error."], "lines": [{"line": "C 1s", "atom": "C4", "which": "the C whose bonds the defect changes most, or one of several such, which is on or near a site of its own, 1.7 Å from the nearest part of the defect", "neighbours_in_r²SCAN": "3 C at 1.49 Å", "against": "the line of C in the perfect crystal", "no_value": {"r²SCAN": "With the core hole, a level was partly filled."}}], "structure_in_r²SCAN": {"shape": "A 4-fold site of C is empty.", "largest_force_eV_per_Å": 0.01, "triplet_above_the_closed_shell_at_this_structure_and_k_point_eV": 1.09, "primitive_cell_Å": ["0.0000 1.7799 -1.7799", "-1.7799 -1.7799 0.0000", "0.0000 1.7799 1.7799"], "supercell_matrix": [[-3, 0, 3], [-3, 0, -3], [-3, -6, -3]], "nearest_image_Å": 10.7}, "run_times": ["r²SCAN relaxation in VASP, with core levels and a triplet's single point (215 atoms): 306 s on 16 vCPUs (AMD EPYC).", "r²SCAN relaxation of the perfect cell in VASP, with core levels and Bader charges (216 atoms): 156 s on 16 vCPUs (AMD EPYC).", "r²SCAN single point in VASP, and its Bader charges in critic2 (216 atoms): 141 s on 16 vCPUs (AMD EPYC).", "r²SCAN single points without a core hole and with each, in VASP, from a semilocal warm-up, 2 runs (215 to 216 atoms): 201 to 569 s each on 16 vCPUs (AMD EPYC)."]}